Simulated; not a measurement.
{"formula": "Y6SnS5", "space_group": "C2/m", "property": "Mössbauer parameters", "of": {"nucleus": "119Sn"}, "method": {"name": "r²SCAN", "program": "dft", "known_error": "In our tests its isomer shifts missed 27 measured ones by 0.12 mm/s on average, and its splittings were typically a quarter off, and too large for tin(II)."}, "notes": ["The parameters are for atoms at rest. Velocities are for the γ ray of 23.87 keV. The splitting has the sign of eQVzz, for the excited level's tabulated quadrupole moment Q of −132 mb (Stone, IAEA, INDC(NDS)-0833, 2021).", "The isomer shift is against CaSnO₃ or SnO₂, from the density at the nucleus by a straight line that is fitted to the measured shifts of 27 sites. How well it ranks similar crystals hasn't been tested.", "Spin–orbit coupling is left out, which can move the gradients at and beside Sn. In our tests it moved some heavy elements' by next to nothing, and Bi's in Bi₂Se₃ by over half."], "caution": "Some of these results are doubtful; see the notes after them.", "values": {"sites": {"Sn": {"isomer_shift_mm_per_s": 1.9, "quadrupole_splitting_mm_per_s": -0.07}}}, "structure": {"cell": {"a": 6.935, "b": 12.001, "c": 6.934, "beta": 109.5}, "sites": [["Y", "4i", 0.2589, 0, 0.7418], ["Y", "8j", 0.2408, 0.328, 0.7408], ["Sn", "2a", 0, 0, 0], ["S", "2d", 0, 0.5, 0.5], ["S", "4g", 0, 0.3327, 0], ["S", "4h", 0, 0.1632, 0.5]], "relaxed_in": "r²SCAN", "starting_structure": "a calculated one from the Alexandria database"}, "ground_state": {"method": "r²SCAN", "program": "dft", "energy_above_hull_meV_per_atom": 41, "magnetic_order": "none"}, "notes_on_the_results": {"notes": ["At Sn, a coarser mesh of k-points changes the quadrupole splitting by 0.02 mm/s.", "So its gradient, in 10²¹ V/m², isn't given as a value: Vzz = +0.80 at 14° to its shortest bond (to Y) and η = 0.29.", "By Löwdin's projections, Sn's valence shell holds 1.33 s and 3.42 p electrons, of which the p orbital along the axis of Vzz holds 1.13 electrons, and the two across it 1.14 each on average. These counts move charge from anions to cations, so they compare only between sites with like neighbours, and to about 0.03 electron. In our tests an imbalance of under 0.2 electron followed the gradient poorly. In a few test crystals an s electron was worth about +3.6 mm/s of shift, and a p electron −0.4."]}, "run_times": {"this_property": ["r²SCAN single point with electric field gradients, 2 runs (12 atoms): 8 s (288 k-points) and 12 s (9×9×9 k-mesh) on 16 vCPUs (AMD EPYC).", "r²SCAN single point (12 atoms, 288 k-points): 12 s on 16 vCPUs (AMD EPYC).", "Together these used 8.5 vCPU-minutes."]}}